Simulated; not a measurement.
{"formula": "TiSi2O6", "space_group": "C2/c", "property": "Seebeck coefficient against doping and temperature", "of": {"carriers": "holes"}, "method": {"name": "Boltzmann equation at a constant relaxation time, on HSE06's bands with spin–orbit coupling, as our own script fitted them to its levels and r²SCAN's", "program": "The DFT code and BoltzTraP2 26.3.1"}, "notes": ["BoltzTraP2 interpolated the bands from 118 k-points that symmetry leaves distinct, and misses further points near the edges by about 4 meV.", "Each mass is that of one parabolic band with as many holes and the same conductivity or Seebeck coefficient.", "While one sign of carrier conducts, the coefficient depends on how the relaxation time changes with energy, and not on its length. The second set of values has scattering in proportion to the density of states, which in doped crystals missed measurements by more, nearly always falling short, and sometimes had the wrong sign.", "Doping only moves the Fermi level in the static crystal's bands, which is crude at 10²¹ per cm³. Phonon drag and polarons are left out, and whether the crystal can be so doped or so heated isn't calculated.", "The remaining notes are on the crystal's structure and ground state.", "In a wide-gap oxide of Ti, V, Nb, Ta, Mo or W, the gap in r²SCAN is typically 0 to 15% below the measured edge of absorption, by our tests."], "caution": "Some of these results are doubtful; see the notes after them.", "structure": {"cell": {"a": 9.615, "b": 8.729, "c": 5.312, "beta": 109.93}, "sites": [["Ti", "4e", 0, 0.1083, 0.25], ["Si", "8f", 0.2017, 0.4164, 0.2499], ["O", "8f", 0.1166, 0.0697, 0.6332], ["O", "8f", 0.1397, 0.2422, 0.2226], ["O", "8f", 0.1419, 0.4931, 0.9574]], "relaxed_in": "r²SCAN", "starting_structure": "a calculated one from the Materials Project"}, "values": {"net_doping_per_cm3": [1e+18, 1e+19, 1e+20, 1e+21], "seebeck_coefficient_microvolt_per_K": {"300 K": [679, 480, 282, 94], "600 K": [746, 547, 349, 157], "900 K": [794, 596, 398, 205]}, "seebeck_coefficient_with_scattering_by_density_of_states_microvolt_per_K": {"300 K": [653, 455, 258, 66], "600 K": [710, 511, 313, 114], "900 K": [749, 551, 353, 155]}, "seebeck_coefficient_by_axis_microvolt_per_K": {"best conducting": {"300 K": [678, 480, 282, 89], "600 K": [733, 535, 336, 138], "900 K": [773, 575, 376, 180]}, "second": {"300 K": [677, 478, 280, 93], "600 K": [749, 551, 353, 163], "900 K": [799, 601, 403, 211]}, "third": {"300 K": [721, 523, 330, 180], "600 K": [859, 660, 463, 270], "900 K": [897, 699, 501, 302]}}, "conductivity_over_relaxation_time_1e18_per_ohm_m_s": {"300 K": [0.011, 0.11, 1.1, 9.6], "600 K": [0.0084, 0.084, 0.83, 7.2], "900 K": [0.0061, 0.06, 0.6, 5.4]}, "conductivity_over_relaxation_time_by_axis_1e18_per_ohm_m_s": {"best conducting": {"300 K": [0.02, 0.2, 1.9, 17], "600 K": [0.014, 0.14, 1.4, 12], "900 K": [0.0094, 0.094, 0.93, 8.0]}, "second": {"300 K": [0.013, 0.13, 1.3, 11], "600 K": [0.0097, 0.097, 0.96, 8.4], "900 K": [0.0072, 0.072, 0.71, 6.4]}, "third": {"300 K": [0.00087, 0.0087, 0.087, 1.0], "600 K": [0.0013, 0.013, 0.13, 1.5], "900 K": [0.0016, 0.016, 0.16, 1.7]}}, "fermi_level_below_the_valence_band_top_eV": {"300 K": [-0.15, -0.09, -0.03, 0.06], "600 K": [-0.35, -0.23, -0.11, 0.03], "900 K": [-0.58, -0.4, -0.22, -0.02]}, "conductivity_mass_in_electron_masses": {"300 K": [2.5, 2.5, 2.6, 2.9], "600 K": [3.4, 3.4, 3.4, 3.9], "900 K": [4.7, 4.7, 4.7, 5.3]}, "seebeck_mass_in_electron_masses": {"300 K": [4.2, 4.2, 4.1, 3.3], "600 K": [3.5, 3.5, 3.5, 3.3], "900 K": [3.4, 3.4, 3.4, 3.3]}, "highest_power_factor_over_relaxation_time_1e10_W_per_m_K2_s": {"300 K": 12, "600 K": 18, "900 K": 22}, "doping_at_that_power_factor_per_cm3": {"300 K": 4e+20, "600 K": 7e+20, "900 K": 1e+21}, "seebeck_coefficient_at_that_power_factor_microvolt_per_K": {"300 K": 175, "600 K": 181, "900 K": 205}, "gap_of_these_bands_eV": 5.22}, "ground_state": {"method": "r²SCAN", "program": "dft", "energy_above_hull_meV_per_atom": 24, "magnetic_order": "none"}, "notes_on_the_results": {"notes": ["The bands are r²SCAN's, corrected by a fit to HSE06's own levels at 40 k-points. Near the edges the fit misses a point that is left out of it by about 4 meV, on average.", "The bands have a gap of 5.22 eV, against a gap of 3.88 eV in r²SCAN with spin–orbit coupling.", "Within 0.3 eV of their top, the valence bands have maxima at Γ (one valley).", "The values without an axis are for grains of all orientations side by side. In so low a symmetry the axes are the conductivity's principal ones, which are found anew at each doping and temperature. It can conduct under 5% as well along the third as it does at best, so the coefficient there is of little use.", "The highest power factor is sought among the dopings of 10¹⁷ to 10²¹ per cm³ that give the coefficient the carriers' own sign, and leave the Fermi level within 0.5 eV of the gap. At 900 K it is still rising at one of those limits."], "on_the_method": {"known_error": "In our only tests with gaps over 1 eV in r²SCAN, on three oxides and TiCoSb, whose gaps reach 2.2 eV, it fell short of all 14 measured coefficients, typically by a third."}}, "run_times": {"this_property": ["r²SCAN+SOC single point with band energies, 4 runs (18 atoms, 48 k-points): from 11 s (bands at 8 k-points) to 29 s (bands at 104 k-points) on 16 vCPUs (AMD EPYC), summing to 72 s.", "Gaussian-process model of a hybrid's correction to the bands, 3 runs: 1 to 2 s each on 4 vCPUs (AMD EPYC), summing to 4 s.", "HSE06+SOC single point with band energies, 2 runs (18 atoms, 18 k-points, light settings): 1.8 min (bands at 14 k-points) and 2.3 min (bands at 18 k-points) on 16 vCPUs (AMD EPYC).", "BoltzTraP2, band interpolation and Boltzmann transport (18 atoms, 16 bands, 118 irreducible k-points): 5 s on 4 vCPUs (AMD EPYC).", "BoltzTraP2, band interpolation and search for valleys (18 atoms, 16 bands, 118 irreducible k-points): 2 s on 4 vCPUs (AMD EPYC).", "Together these used 84 vCPU-minutes."]}}